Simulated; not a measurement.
{"formula": "CuGeO3", "space_group": "Pmma", "property": "the electronic and static permittivities, Born charges and optical vibrations at Γ", "method": {"name": "the dielectric response, starting from the crystal as relaxed in RPBE", "program": "our DFT code", "run_in": "RPBE", "as_run": ["Our DFT code calculated the response to a field and the vibrations at Γ by perturbation theory in RPBE, for the relaxed crystal, in its magnetic order."], "by_quantity": ["birefringence: RPBE, of the electrons alone, at long wavelengths; in size", "refractive index: RPBE, of the electrons alone, at long wavelengths"], "in_general": "Perturbation theory gives the electronic permittivity and, except in most magnets, the Born charges. Where it can't take the ground state's functional, another stands in. Harmonic vibrations give the ions' part. Against measurements, r²SCAN's electronic permittivity was typically 5% off (HSE06's 2%), at worst 31% high or 66% low, and the top frequency 3%. Across 120 crystals, r²SCAN's static permittivity was typically 4% off below 20, and 21% above. Our DFT code gives the electrons' response and force constants. A repeat uses VASP. Our own scripts take slopes where runs give only forces or Berry phases, impose symmetry and sum rules, find the modes, and apply Gonze and Lee's formulas.", "caveats": ["In our tests r²SCAN's ε∞ was 7% above measurement in GaAs, but 29% in Cu₂O, whose band edge has d states."]}, "notes": ["Our DFT code calculated the response to a field and the vibrations at Γ by perturbation theory in RPBE, for the relaxed crystal, in its magnetic order."], "caution": "Some of these results are doubtful; see the notes after them.", "values": {"electronic_permittivity": 4.23, "static_permittivity": 6.0, "refractive_index": 2.057, "birefringence": 0.968, "lowest_optical_vibration_at_Γ_in_cm⁻¹": 17, "highest_vibration_at_Γ_without_the_longitudinal_shift_in_cm⁻¹": 775, "highest_vibration_at_Γ_with_the_longitudinal_shift_in_cm⁻¹": 775}, "structure": {"cell": {"a": 10.062, "b": 3.008, "c": 6.015}, "sites": [["Cu", "2a", 0, 0, 0], ["Ge", "2f", 0.25, 0.5, 0.2841], ["O", "2e", 0.25, 0, 0.4501], ["O", "4j", 0.1025, 0.5, 0.1183]], "relaxed_in": "RPBE", "starting_structure": "a measured one from the Crystallography Open Database"}, "notes_on_the_results": {"notes": ["Electronic permittivity ε∞, with the ions held: 4.15 along a, 6.22 along b and 2.33 along c, with a mean of 4.23. Well below the gap and above the vibrations, the mean gives a refractive index of 2.057, and the birefringence is 0.968. Light that passes straight through the layers has indices of 2.037 and 2.494, which differ by 0.457. In RPBE, whose gaps are usually too narrow, the least direct gap is only 1.09 eV, so the index and the figures that follow from it may be too large. In our tests r²SCAN's ε∞ was 7% above measurement in GaAs, but 29% in Cu₂O, whose band edge has d states.", "Born charges in e, as means over directions: Cu +1.61 (principal values +0.52, +1.84 and +2.46), Ge +3.16 (principal values +1.98, +3.57 and +3.93), O1 −1.70 (principal values −2.75, −1.24 and −1.11), O2 −1.53 (principal values −2.40, −1.64 and −0.56).", "Static permittivity, with the ions free and the cell held: 6.93 along a, 8.13 along b and 2.91 along c, with a mean of 5.99. For a field straight across the layers it is 2.91. Of the 1.76 that the ions add to the mean, 0.44 comes from the vibration at 240 cm⁻¹ (kinetic energy 58% O and 41% Cu), 0.42 from that at 515 cm⁻¹ (73% O and 24% Cu) and 0.33 from that at 666 cm⁻¹ (86% O and 13% Ge). The polar vibrations' mean frequency, weighted by what each adds and taken over inverse squares, is 357 cm⁻¹. That leaves out those under 240 cm⁻¹, which together add only 0.08.", "Optical vibrations at Γ, without the longitudinal shift, run from 17 to 775 cm⁻¹, and number 27. The lowest one's kinetic energy is 54% Cu and 41% O, and the highest one's 87% O and 13% Ge. With the field that a long polar wave brings, the polar vibrations reach 756 cm⁻¹ at most, so the highest frequency is still the 775 of one that isn't polar.", "The lowest frequency is too near zero to tell whether the crystal would distort, since for such a vibration a real one under 20 cm⁻¹ can't be told from an imaginary one."], "on_the_method": {"caveats": ["In RPBE, whose gaps are usually too narrow, the least direct gap is only 1.09 eV, so the index and the figures that follow from it may be too large.", "The lowest frequency is too near zero to tell whether the crystal would distort, since for such a vibration a real one under 20 cm⁻¹ can't be told from an imaginary one.", "Its layers, chains or molecules are all but unbound in this functional, so its volume probably depends on where the relaxation stopped."]}}, "run_times": {"this_calculation": ["Our DFT code, RPBE DFPT Γ-point phonons, permittivity and Born charges with their ground state (20 atoms, 75 k-points, 144-point k-mesh for the field's response in a reduced basis, spin-polarised): 13 min on 16 vCPUs (AMD EPYC)."]}}